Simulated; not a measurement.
{"formula": "Sc6Al2N", "space_group": "Fm-3m", "property": "electric field gradients and quadrupole couplings", "method": {"name": "r²SCAN", "program": "dft", "known_error": "In our tests on 74 crystals, none a known magnet or with a U, 83 quadrupole couplings lay typically 10% from the measured ones, but small ones can be far off, and in four salts with nearly degenerate d orbitals Fe's Mössbauer splittings were mostly 1.6 to 3 times too large."}, "notes": ["The gradients are for atoms at rest. Vzz is the tensor's principal value of largest size. A coupling is the size of eQVzz/h, for the isotope's tabulated quadrupole moment Q (Stone, IAEA, INDC(NDS)-0833, 2021).", "The gradients are those of the magnetic state, whose order, uneven filling of the orbitals or slight distortion can give a site a gradient or an asymmetry that the structure's symmetry forbids. Where it makes a site's atoms differ, the largest is given. An NQR line leaves out the hyperfine field of that order, which would split it."], "caution": "The crystal's structure or ground state is in some doubt; see the notes after the results.", "structure": {"cell": {"a": 8.867}, "sites": [["Sc", "24e", 0.2454, 0, 0], ["Al", "8c", 0.25, 0.25, 0.25], ["N", "4a", 0, 0, 0]], "relaxed_in": "r²SCAN", "starting_structure": "a calculated one from the Alexandria database"}, "values": {"sites": {"Sc": {"Vzz_1e21_V_per_m2": -4.37, "asymmetry": 0.0, "Vzz_axis": "along ⟨100⟩ (towards a neighbouring N)", "isotope": "45Sc", "quadrupole_coupling_size_MHz": 23.3, "highest_NQR_line_MHz": 4.98}, "Al": {"Vzz_1e21_V_per_m2": 0.0}, "N": {"Vzz_1e21_V_per_m2": 0.0}}}, "ground_state": {"method": "r²SCAN", "program": "dft", "energy_above_hull_meV_per_atom": 50, "magnetic_order": "ferromagnetic", "kind_of_order_is_decided_in_this_method": false}, "notes_on_the_results": {"notes": ["Among the atoms of Sc, Vzz lies along 3 different directions.", "The remaining notes are on the crystal's structure and ground state.", "The magnetic order is undecided, since the lowest states are too close to rank with confidence. DFT often gives a metal weak moments that the real one lacks, so this one's may not be real."]}, "run_times": {"this_property": ["r²SCAN single point with electric field gradients (9 atoms, 13×13×13 k-mesh, spin-polarised): 20 s on 16 vCPUs (AMD EPYC).", "r²SCAN single point with electric field gradients (9 atoms, 10×10×10 k-mesh, spin-polarised): 27 s on 4 vCPUs (AMD EPYC).", "Together these used 7.1 vCPU-minutes."]}}